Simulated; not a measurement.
{"property": "binding of a point defect to a dislocation", "host": "Ge", "host_structure": "diamond-cubic", "dislocation": "90° Shockley partial", "burgers_vector": "1/6⟨112⟩, 2.32 Å long", "line": "⟨110⟩", "glide_plane": "{111}", "form": "glide set, with the single-period reconstruction, which in r²SCAN lies 0.05 eV/Å above the lowest form found", "defect": "interstitial Ag", "series": ["Interstitials at the 90° Shockley partial (single period) in Ge, by defect", "Interstitial Ag at the dislocations of Ge, by dislocation", "Interstitial Ag at the 90° Shockley partial (single period) in diamond-cubic elements, by host"], "definition": "The defect's energy in the perfect crystal less that at its best place found at the core, each over the same cell without it, so that a positive value means attraction. The defect is defined by the atoms added and removed, and may take any shape. The main value has the Fermi level at the middle of each method's own gap, and on each side the charge that HSE06 makes stable there, among those found. The cores' own bands keep their filling.", "cell": "A periodic cell of 576 atoms, 16.1 Å long along the line, has two straight dislocations of opposite sign, joined by a ribbon of intrinsic stacking fault. Each lies 20 Å from the nearest other, and the cell was strained to cancel its mean stress, except along the line. One dislocation takes the defect.", "method": "Plane-wave PAW DFT in our DFT code, at 0 K, with no vibrations or spin–orbit coupling. Every run has a cutoff of 330 eV (the middle of its fade, and below the program's default for many elements), with our DFT code's larger frozen core for Ge, and Gaussian smearing of 0.01 eV. r²SCAN relaxed the structures, at its own lattice. The values in HSE06 and a dielectric-dependent r²SCAN hybrid (5.6% exact exchange, which is 1/ε∞ in r²SCAN) are single points on those. Each supercell's energy follows our DFT code's search for lower electronic states, magnetic ones included. The reference is a perfect supercell of 576 atoms with the same length along the line. Forces are under 0.02 eV/Å, at the k-point (¼, ¼, ¼). Charged cells have Kumagai and Oba's correction, with r²SCAN's static permittivity (a mean of 17.7), and the two cells are aligned by the potential at the atoms farthest from the cores. A charge counts only where our own test finds its carriers bound to the defect, and not spread through the cell or along a core. A carrier that only a hybrid's own relaxation would trap is missed.", "search": "At the core the learned potential PET-MAD made 96 relaxations, from unlike hollows and other places and from random leaps. At each charge of the main search another learned potential relaxed 76 starts. In 248 more in all, the interstitial had changed places with a near atom. DFT relaxed 32 structures: the lowest of those, and at other charges its own lowest. The perfect crystal was searched likewise, with 8 in DFT.", "known_errors": "This kind of calculation missed its small check against measurements. In Si, r²SCAN binds neutral O 44% and neutral B 90% more strongly than measured, and neutral Au 53% more weakly, though measurements average over sites. A weaker check of sites, mostly against images of nitride alloys, passed with 9 of 10: in eight cases in GaN, AlN and diamond (four from one experiment) r²SCAN puts the solute on the observed side of the core, as its size alone would, and in GaN it picks the dislocation that gathers more Al, but not the one that gathers more Mg. Binding energies in other hosts, and the charge levels, are unchecked. In 15 repeats, a cell with 1.8 times the atoms changed r²SCAN's binding by 0.025 eV (3%) on average, and by up to 0.08 eV (20%) for a charged dopant in GaAs. In 5, a longer line changed it by 0.016 eV (1%) on average. In 29 random cases, two searches from different seeds, one twice as wide and neither with exchanges of atoms, gave main values within 0.05 eV in 25. For a vacancy and an interstitial in SiC they differed by 0.6 and 0.7 eV (19 and 66%). In 6 cases the energy at some charge differed by over 0.1 eV, so the other charges and the levels are less sure. On 67 bindings in 14 semiconductors, r²SCAN in VASP differed by 0.024 eV (2%) on average, and at most by 0.18 eV (43%), for Cu in InP. That leaves out five in which VASP ended in another spin state, and those in which it gave no value. In 58 tests of r²SCAN, PBEsol and RPBE on small cells, these settings gave forces within 0.5% of those at 600 eV with the default cores.", "doubts": ["Some of these results are doubtful; see the notes after them."], "charge": {"at_the_core": 1, "in_the_perfect_crystal": 1}, "binding_energy_eV": {"r²SCAN": 1.27, "HSE06": 1.24, "dielectric-dependent r²SCAN hybrid": 1.26}, "agreement": "All find attraction. They span 0.03 eV, or 2% of their mean size.", "by_charge": {"+3": {"r²SCAN at the core": "leaves holes in a band", "r²SCAN in the perfect crystal": "not calculated"}, "+1": {"r²SCAN at the core": "9 Ge at 2.71–3.24 Å, 0.0 μB", "r²SCAN in the perfect crystal": "10 Ge at 2.60–2.90 Å, 0.0 μB", "binding_eV": {"r²SCAN": 1.27, "HSE06": 1.24}}, "0": {"r²SCAN at the core": "9 Ge at 2.67–3.30 Å, 1.0 μB", "r²SCAN in the perfect crystal": "5 Ge at 2.38–2.77 Å, 1.0 μB, and metastable, as freeing carriers to a band gains 1.19 eV"}, "−1": {"r²SCAN at the core": "9 Ge at 2.59–3.22 Å, 0.0 μB, but not stable while the clean core is neutral, so the core itself may hold these carriers", "r²SCAN in the perfect crystal": "5 Ge at 2.36–2.74 Å, 0.0 μB, and metastable, as freeing carriers to a band gains 0.88 eV"}, "−2": {"r²SCAN at the core": "5 Ge at 2.49–2.78 Å, 1.0 μB, but not stable while the clean core is neutral, so the core itself may hold these carriers", "r²SCAN in the perfect crystal": "not calculated"}, "−3": {"r²SCAN at the core": "5 Ge at 2.46–2.81 Å, 0.0 μB, but not stable while the clean core is neutral, so the core itself may hold these carriers", "r²SCAN in the perfect crystal": "not calculated"}}, "charge_levels": {"about": "Transitions between the charges that count, in eV above the perfect crystal's valence edge, so with no shallow, hydrogen-like ones. HSE06 has only the charges that r²SCAN makes stable, or nearly so, in or near its gap, at the core or in the crystal. The core's are given only within the window in which the clean core stays neutral, as judged by the clean array's bands and by opening a bond to trap two carriers.", "r²SCAN": {"crystal's_gap": 0.34, "in_the_perfect_crystal": "none found", "window": [0.02, 0.25], "at_the_core": "none found", "binding_eV_with_the_Fermi_level_at_the_window's_ends": [1.27, 1.29]}, "HSE06": {"crystal's_gap": 0.77, "in_the_perfect_crystal": "none found", "window": [0.04, 0.61], "at_the_core": {"+1/0": 0.47}, "binding_eV_with_the_Fermi_level_at_the_window's_ends": [1.24, 1.38]}}, "by_place": {"about": "r²SCAN's binding at each unlike place that it relaxed, with the charge +1 there and in the perfect crystal.", "columns": ["x from the core's middle (Å)", "y", "the clean site's volume (% over the crystal's)", "nearest atoms", "binding (eV)"], "rows": [[3.6, -0.8, -0.4, "9 Ge at 2.71–3.24 Å", 1.27], [3.3, 0.7, 1.6, "8 Ge at 2.63–3.19 Å", 0.93], [0.4, 0.5, 1.8, "9 Ge at 2.60–3.17 Å", 0.9], [0.1, 1.1, 2.7, "7 Ge at 2.62–2.79 Å", 0.77], [-0.2, 1.6, 4.5, "9 Ge at 2.61–3.19 Å", 0.73], [3.4, 1.5, 2.2, "9 Ge at 2.60–3.15 Å", 0.38], [-0.5, 4.3, 5.3, "10 Ge at 2.63–3.10 Å", 0.31]]}, "structures_in_r²SCAN": {"about": "Of the main states. Atoms are given in Å from the guest, with z along the line, and at the core y normal to {111}. The crystal's nearest neighbours are 2.46 Å apart. An interstitial's clean site is the six nearest atoms of the clean cell. A Löwdin charge depends on its basis, and suits only a comparison of the two places.", "clean_core": {"period_ang": 4.02, "in_8.03_ang_of_line": {"rings_of_3_4_5_or_7_atoms": {"5": 2, "7": 6}, "atoms_without_their_four_usual_neighbours": {}}, "shortest_and_longest_bonds_ang": {"Ge–Ge": [2.4, 2.56]}, "least_and_greatest_bond_angle_deg": [96, 134]}, "at_the_core": {"ang_from_the_core's_middle": 3.7, "side": "the extra half-plane's (compressed)", "clean_site's_Voronoi_volume_percent_over_the_crystal's": -0.4, "electron's_potential_energy_at_the_clean_site_over_the_far_atoms'_eV": 0.04, "nearest_atoms": "9 Ge at 2.71–3.24 Å", "host_atoms_that_moved_over_0.3_bonds": 6, "Lowdin_charge_e": 0.69, "moment_added_to_the_cell_muB": 0.0, "charge_correction_eV": 0.03, "atoms": ["Ag 0.00 0.00 0.00", "Ge 2.36 1.10 0.77", "Ge -2.43 1.11 -0.85", "Ge -2.38 0.07 1.48", "Ge 2.37 0.06 -1.61", "Ge -1.74 -2.28 1.00", "Ge 1.81 -2.30 -1.16", "Ge 1.23 0.23 2.91", "Ge -0.53 -3.00 -1.06", "Ge -1.37 0.25 -2.93", "Ge 0.94 1.07 -3.29", "Ge -1.17 1.08 3.32", "Ge 1.63 -2.22 2.91", "Ge -1.57 -2.21 -3.11", "Ge 1.92 3.55 0.87", "Ge -1.91 3.53 -1.04", "Ge 2.81 -3.08 0.93", "Ge -0.61 -3.10 2.98"]}, "in_the_perfect_crystal": {"nearest_atoms": "10 Ge at 2.60–2.90 Å", "host_atoms_that_moved_over_0.3_bonds": 0, "Lowdin_charge_e": 0.84, "moment_added_to_the_cell_muB": 0.0, "charge_correction_eV": 0.04, "atoms": ["Ag 0.00 0.00 0.00", "Ge -2.45 -0.87 0.00", "Ge 1.23 -0.87 2.12", "Ge 0.00 2.60 0.00", "Ge 1.23 -0.87 -2.12", "Ge -2.36 1.67 0.00", "Ge -1.18 -1.68 -2.05", "Ge -1.18 -1.68 2.05", "Ge 1.19 1.67 -2.05", "Ge 1.19 1.67 2.05", "Ge 2.37 -1.68 0.00"]}}, "notes_on_the_results": {"doubts": ["With the guest taken out again, the dislocation relaxed up to 0.46 eV below the clean cell in r²SCAN. In every method such a fall is taken off the binding of each state whose core has changed in that way, which for the main one is 0.46 eV in r²SCAN, 0.47 eV in HSE06 and 0.48 eV in the dielectric-dependent r²SCAN hybrid. A state that is only about halfway there is unsure by the whole fall, and a level includes any difference between its two charges' falls.", "Atoms over two bonds from the defect moved by up to 1.3 Å, so the core has shifted or been rebuilt, and the value holds for one defect in each 16 Å of line.", "Our DFT code warned of gap_may_close in HSE06 and the dielectric-dependent r²SCAN hybrid."]}, "run_times": ["r²SCAN relaxation of the host alone in the dipole's cell, with a search for lower electronic states, in our DFT code (576 atoms): 386 s on 32 vCPUs (AMD EPYC).", "a search of a defect's sites and shapes, with the learned potential PET-MAD, 2 runs (576 atoms): 278 to 598 s each on 16 vCPUs (AMD EPYC).", "r²SCAN relaxation of the defect in the dipole's cell, with a search for lower electronic states, in our DFT code, 32 runs (577 atoms): 35 to 181 s each on one H100.", "relaxations with a learned potential, and not DFT, 15 runs (577 atoms): 5 to 26 s each on one shared H100.", "r²SCAN relaxation of the host after the guest has left, in the dipole's cell, with a search for lower electronic states, in our DFT code, 9 runs (576 atoms): 28 to 38 s each on one H100.", "HSE06 single point of the defect in the dipole's cell, with a search for lower electronic states, in our DFT code, 5 runs (577 atoms): 60 to 64 s each on one H100.", "HSE06 single point of the host alone in the dipole's cell, with a search for lower electronic states, in our DFT code (576 atoms): 48 s on one H200.", "HSE06 single point of the host after the guest has left, in the dipole's cell, with a search for lower electronic states, in our DFT code, 2 runs (576 atoms): 49 s each on one H100.", "r²SCAN relaxation of carriers that the clean core traps, in the dipole's cell, with a search for lower electronic states, in our DFT code, 2 runs (576 atoms): 402 to 1,248 s each on 32 vCPUs (AMD EPYC).", "dielectric-dependent r²SCAN hybrid single point of the defect in the dipole's cell, with a search for lower electronic states, in our DFT code (577 atoms): 68 s on one H100.", "dielectric-dependent r²SCAN hybrid single point of the host alone in the dipole's cell, with a search for lower electronic states, in our DFT code (576 atoms): 57 s on one H200.", "dielectric-dependent r²SCAN hybrid single point of the host after the guest has left, in the dipole's cell, with a search for lower electronic states, in our DFT code (576 atoms): 63 s on one H100.", "r²SCAN relaxation of the host alone in the perfect supercell, with a search for lower electronic states, in our DFT code (576 atoms): 359 s on 32 vCPUs (AMD EPYC).", "r²SCAN relaxation of the defect in the perfect supercell, with a search for lower electronic states, in our DFT code, 8 runs (577 atoms): 35 to 51 s each on one H100.", "HSE06 single point of the defect in the perfect supercell, with a search for lower electronic states, in our DFT code (577 atoms): 57 s on one H100.", "HSE06 single point of the host alone in the perfect supercell, with a search for lower electronic states, in our DFT code (576 atoms): 46 s on one H200.", "dielectric-dependent r²SCAN hybrid single point of the defect in the perfect supercell, with a search for lower electronic states, in our DFT code (577 atoms): 68 s on one H100.", "dielectric-dependent r²SCAN hybrid single point of the host alone in the perfect supercell, with a search for lower electronic states, in our DFT code (576 atoms): 62 s on one H200."]}